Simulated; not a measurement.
{"formula": "Y4Mg3Fe2", "space_group": "P2/m", "property": "magnetic ground state among collinear orders", "method": {"name": "r²SCAN", "program": "dft", "known_error": "On metals of V to Ni other than oxides and halides in our tests, it told rightly whether a magnet has a net moment or is an antiferromagnet in 82 of 96, made strong magnets' net moments 14% too large on average, and gave moments to 13 of 22 that have no magnetic order. Its competing phases and elements may have used any of our builds. Put on one zero, their energies agreed within 0.13 meV per atom in nine of ten, but about one magnetic run in fifty ended in another state."}, "notes": ["The moments are spins alone, and a site's is that within a sphere whose radius is about 0.4 of its atom's shortest bond.", "A label such as Y1 counts that element's sites, in the structure's order.", "Moments that are too large can reverse the polarisation's sign, as they do in iron.", "r²SCAN puts the magnetic metals Cr, Fe and Co too low in energy beside many of their compounds, so one that has been made can seem unstable, most of all where that element is among its competing phases.", "In our tests r²SCAN made most magnetic metals' net moments too large, a few by over half. A weak moment can be several times too large, and even a large one may not be real."], "caution": "Some of these results are doubtful; see the notes after them.", "structure": {"cell": {"a": 7.581, "b": 3.79, "c": 8.232, "beta": 109.67}, "sites": [["Y", "2m", 0.0926, 0, 0.7248], ["Y", "2m", 0.3912, 0, 0.1859], ["Mg", "1b", 0, 0.5, 0], ["Mg", "2n", 0.2911, 0.5, 0.5037], ["Fe", "2n", 0.3602, 0.5, 0.9016]], "relaxed_in": "r²SCAN", "starting_structure": "a calculated one from the Open Quantum Materials Database"}, "values": {"magnetic_order": "ferromagnetic", "kind_of_order_is_decided_in_this_method": true, "net_moment_μB_per_formula_unit": 2.93, "magnetisation_T": 0.15, "site_moments_μB": {"Y1": -0.07, "Y2": -0.24, "Mg1": -0.04, "Fe": 2.25}, "spin_polarisation_at_fermi_level_percent": -12, "list_of_orders": [{"order": "parallel spins", "energy_meV_per_magnetic_atom": 0}, {"order": "spins opposed in none of the Fe–Fe pairs at 2.19 Å, none at 3.79 Å, none at 6.20 Å and all at 7.02 Å", "energy_meV_per_magnetic_atom": 7.0}, {"order": "spins opposed in none of the Fe–Fe pairs at 2.19 Å, none at 3.79 Å, half at 6.20 Å and none at 7.02 Å", "energy_meV_per_magnetic_atom": 12.2}, {"order": "spins opposed in none of the Fe–Fe pairs at 2.19 Å, none at 3.79 Å, all at 6.20 Å and none at 7.02 Å", "energy_meV_per_magnetic_atom": 21}, {"order": "spins opposed in all of the Fe–Fe pairs at 2.19 Å, none at 3.79 Å, none at 6.20 Å and none at 7.02 Å", "energy_meV_per_magnetic_atom": 296}]}, "ground_state": {"method": "r²SCAN", "program": "dft", "energy_above_hull_meV_per_atom": 77}, "notes_on_the_results": {"notes": ["By their coarse meshes of k-points, the list's energies can be several meV off.", "The polarisation is averaged over about 0.1 eV, and is negative since it favours the minority spin.", "This is the lowest state found from 23 collinear starts. The list's distances and energies, per Fe, are from rougher runs with fewer k-points, on the structure relaxed from parallel spins. With the two compared states relaxed and with the full k-points, the best other state lies 7.3 meV per Fe higher. The list leaves out further states, from +25 up."]}}